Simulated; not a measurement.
{"formula": "Y2Cu4Ga3Si", "space_group": "P-4m2", "property": "electric field gradients and quadrupole couplings", "method": {"name": "r²SCAN", "program": "dft", "known_error": "In our tests on 74 crystals, 83 quadrupole couplings of various elements lay typically 10% from the measured ones, and within 25% four times in five, though small ones can be far off."}, "notes": ["The gradients are for atoms at rest. Vzz is the tensor's principal value of largest size. A coupling is the size of eQVzz/h, for the isotope's tabulated quadrupole moment Q (Stone, IAEA, INDC(NDS)-0833, 2021). A site's number counts its element's sites in the structure's order."], "caution": "Some of these results are doubtful; see the notes after them.", "values": {"sites": {"Y": {"Vzz_1e21_V_per_m2": 3.08, "asymmetry": 0.5}, "Cu1": {"Vzz_1e21_V_per_m2": -0.62, "asymmetry": 0.0, "Vzz_axis": "along c", "isotope": "63Cu", "quadrupole_coupling_size_MHz": 3.29, "highest_NQR_line_MHz": 1.64}, "Cu2": {"Vzz_1e21_V_per_m2": -0.48, "asymmetry": 0.0, "Vzz_axis": "along c", "isotope": "63Cu", "quadrupole_coupling_size_MHz": 2.56, "highest_NQR_line_MHz": 1.28}, "Cu3": {"Vzz_1e21_V_per_m2": -0.34, "asymmetry": 0.77, "Vzz_axis": "at right angles to c", "isotope": "63Cu", "quadrupole_coupling_size_MHz": 1.83, "highest_NQR_line_MHz": 0.999}, "Ga1": {"Vzz_1e21_V_per_m2": -6.92, "asymmetry": 0.0, "isotope": "69Ga", "quadrupole_coupling_size_MHz": 28.6, "highest_NQR_line_MHz": 14.3}, "Ga2": {"Vzz_1e21_V_per_m2": 1.19, "asymmetry": 0.16, "isotope": "69Ga", "quadrupole_coupling_size_MHz": 4.9, "highest_NQR_line_MHz": 2.46}, "Si": {"Vzz_1e21_V_per_m2": -2.99, "asymmetry": 0.0}}}, "structure": {"cell": {"a": 4.057, "c": 10.018}, "sites": [["Y", "2g", 0, 0.5, 0.2503], ["Cu", "1a", 0, 0, 0], ["Cu", "1b", 0.5, 0.5, 0], ["Cu", "2g", 0, 0.5, 0.6293], ["Ga", "1c", 0.5, 0.5, 0.5], ["Ga", "2g", 0, 0.5, 0.8679], ["Si", "1d", 0, 0, 0.5]], "relaxed_in": "r²SCAN", "starting_structure": "a calculated one from the Alexandria database"}, "ground_state": {"method": "r²SCAN", "program": "dft", "energy_above_hull_meV_per_atom": 44, "magnetic_order": "none"}, "notes_on_the_results": {"notes": ["At Cu3, a coarser mesh of k-points changes the gradient by 20%.", "By Löwdin's projections, Cu1's d orbitals hold 9.69 electrons, and dxy + dx²−y² − (dxz + dyz)/2 − dz² is +0.01, with z along the axis of Vzz; Cu2's d orbitals hold 9.69 electrons, and dxy + dx²−y² − (dxz + dyz)/2 − dz² is +0.01, with z along the axis of Vzz; Cu3's d orbitals hold 9.67 electrons, and dxy + dx²−y² − (dxz + dyz)/2 − dz² is 0.00, with z along the axis of Vzz. These counts move charge from anions to cations, so they compare only between sites with like neighbours, and to about 0.03 electron. A positive imbalance makes Vzz more positive, but uneven p orbitals, which aren't counted, often outweigh it.", "At Y, Ga1, Ga2 and Si, a coarser mesh of k-points may change the gradient by up to a quarter, or by 0.04 × 10²¹ V/m² where it is small."]}, "run_times": {"this_property": ["r²SCAN single point with electric field gradients (10 atoms, 2,352 k-points): 34 s on 16 vCPUs (AMD EPYC).", "r²SCAN single point with electric field gradients (10 atoms, 1,152 k-points): 66 s on 4 vCPUs (AMD EPYC).", "r²SCAN single point (10 atoms, 576 k-points): 55 s on 4 vCPUs (AMD EPYC).", "Together these used 17 vCPU-minutes."]}}